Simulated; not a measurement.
{"formula": "NaBrO4·H2O", "space_group": "C2/c", "property": "band gap", "method": {"name": "HSE06, without phonons or spin–orbit coupling, but for the values that name the coupling", "program": "dft"}, "notes": ["Coordinates of k are in the reciprocal axes of the conventional cell."], "structure": {"cell": {"a": 15.772, "b": 5.717, "c": 11.109, "beta": 111.29}, "sites": [["Na", "4c", 0.25, 0.25, 0], ["Na", "4e", 0, 0.573, 0.25], ["H", "8f", 0.1033, 0.5069, 0.5227], ["H", "8f", 0.1379, 0.339, 0.4414], ["Br", "8f", 0.1299, 0.0597, 0.2063], ["O", "8f", 0.0646, 0.1613, 0.6438], ["O", "8f", 0.0742, 0.3015, 0.1564], ["O", "8f", 0.1226, 0.5012, 0.4493], ["O", "8f", 0.1613, 0.0491, 0.363], ["O", "8f", 0.2182, 0.0514, 0.1651]], "relaxed_in": "r²SCAN", "starting_structure": "a measured one from the Crystallography Open Database"}, "values": {"band_gap_eV": 5.67, "gap_type": "indirect, but nearly direct", "valence_top_at": "zone-boundary point k = (1, 0, 0)", "conduction_bottom_at": "Γ", "least_direct_gap_eV": 5.68, "least_direct_gap_at": "Γ", "band_gap_with_spin_orbit_eV": 5.67}, "ground_state": {"method": "r²SCAN", "program": "dft", "energy_above_hull_meV_per_atom": 186, "band_gap_eV": 4.25, "magnetic_order": "none"}, "notes_on_the_results": {"notes": ["Spin–orbit coupling doesn't change the gap in r²SCAN on this structure, and so is taken not to change HSE06's."], "on_the_method": {"known_error": "In our tests on crystals other than halides to which it gave 4 to 6 eV, HSE06 missed 14 measured band gaps by 0.4 eV on average, nearly always too narrow, and 28 edges of absorption by as much, either way."}}, "run_times": {"this_property": ["HSE06 single point with band energies (36 atoms, 15 k-points, bands at 5 k-points): 35 s on 16 vCPUs (AMD EPYC).", "r²SCAN+SOC single point with band energies (36 atoms, 24 k-points, with a search for the band edges over many further k-points): 37 s on 16 vCPUs (AMD EPYC).", "Together these used 19 vCPU-minutes.", "Of these, the runs added for a study of the band edges with spin–orbit coupling (methods run: r²SCAN+SOC) used 9.9 vCPU-minutes.", "A calculation may also rest on runs that weren't added for it."]}}